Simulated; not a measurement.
{"formula": "Ga2SiSe", "space_group": "I-42d", "property": "point defect", "of": {"defect": "Se vacancy"}, "method": {"name": "HSE06 supercell at one k-point, with the atoms held where r²SCAN left them after a search in PBEsol, and corrected for its size", "program": "VASP 6.6.1, with our DFT code for the band gap and the permittivities, and pydefect 0.10.1 for the correction", "known_error": "Seven anion vacancies' levels were 0.5 eV from measured ones on average."}, "notes": ["Charges from +2 to −2 were calculated, in a supercell of 48 atoms whose images lie 10.7 Å apart. There, at one mean-value k-point, away from Γ, VASP relaxed 13 defect structures with PBEsol, and then, with r²SCAN, the best at each charge that the defect held. A relaxation stops, often at its first step in the second functional, once it is predicted to gain under 4 meV more in the first or 8 meV in the second, and that gain is counted. One that runs out of steps may have up to 50 meV left. The size correction (after Kumagai and Oba) uses a static permittivity of 14.1 to 14.6 by axis.", "The remaining notes are on the crystal's structure and ground state.", "The gap in r²SCAN is typically 20 to 30% too narrow, by our tests."], "caution": "Some of these results are doubtful; see the notes after them.", "values": {"host_band_gap_eV": 1.75, "stable_charges": [2, 0, -2], "further_charges_may_be_stable": true, "transition_levels": [{"charges": "+2/0", "above_valence_band_eV": 0.63, "below_conduction_band_eV": 1.12}, {"charges": "0/-2", "above_valence_band_eV": 1.23, "below_conduction_band_eV": 0.52}]}, "structure": {"cell": {"a": 5.679, "c": 11.481}, "sites": [["Ga", "8d", 0.2233, 0.25, 0.125], ["Si", "4a", 0, 0, 0], ["Se", "4b", 0, 0, 0.5]], "relaxed_in": "r²SCAN", "starting_structure": "a calculated one from the Alexandria database"}, "ground_state": {"method": "r²SCAN", "program": "our DFT code", "energy_above_hull_meV_per_atom": 37, "magnetic_order": "none"}, "notes_on_the_results": {"notes": ["VASP then ran HSE06 on five of the defect's structures and on the perfect cell, with the atoms held. Those are the states that were stable in r²SCAN or might become so, and the hybrid hasn't tested any other charge. The valence-band top is the perfect cell's highest level, moved by r²SCAN's step from its k-point to the true top, and the gap of 1.8 eV is HSE06's by our DFT code.", "As the Fermi level rises through the gap, the defect's charge goes from +2 to 0, then −2. (+2/0) lies 0.63 eV above the valence-band top and 1.12 eV below the conduction-band bottom. It takes more than one electron at once (negative U), and there the charge +1 lies 0.15 eV higher. (0/−2) lies 1.23 eV above the valence-band top and 0.52 eV below the conduction-band bottom. It takes more than one electron at once, but there the charge −1 lies 0.09 eV higher, so near that a negative U isn't shown.", "Counting from the valence-band top, the study from r²SCAN's energies, in the same gap, has (+2/0) at 0.53 eV; (0/−2) at 1.16 eV.", "At a charge of +2, its 4 nearest Ga (at first 2.56 Å away) move about 0.4 Å outwards. At a charge of 0, its 4 nearest Ga (at first 2.56 Å away) move by up to 0.3 Å outwards and 0.6 Å inwards. At a charge of −2, its 4 nearest Ga (at first 2.56 Å away) move about 0.55 Å inwards.", "The study in r²SCAN has these doubts, which the hybrid hasn't tested. With the Fermi level at the conduction-band bottom, Si on Se's site and a distant vacancy of Si together cost 2.0 eV less, so there this vacancy may turn into such a pair."]}, "run_times": {"this_property": ["Our DFT code, r²SCAN single point (8 atoms, 75 k-points): 6 s on 4 vCPUs (AMD EPYC).", "Our DFT code, HSE06 single point with band energies (8 atoms, 75 k-points, bands at 2 k-points): 37 s on 16 vCPUs (AMD EPYC).", "Our DFT code, r²SCAN single point with band energies (8 atoms, 5×5×5 k-mesh, bands at 4 k-points): 9 s on 4 vCPUs (AMD EPYC).", "Our DFT code, r²SCAN DFPT Γ-point phonons, permittivity and Born charges with their ground state (8 atoms, 147 k-points, further k-points of its own for the field's response): 42 s on 16 vCPUs (AMD EPYC).", "pydefect, finite-size charge corrections, 18 runs: 1 to 3 s each on 4 vCPUs, summing to 42 s.", "Its runs, timed or not, include those on the perfect crystal, and the semilocal search for the defect's structures."]}}